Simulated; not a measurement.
{"series": "The ions of IrCl₂₋ₙ(NH2)ₙ, in the gas", "what_changes": "the number of Cl ligands that NH2 replaces, n", "about": "These values are gathered from the members' own records, and the series may have further members that aren't given here. A pair of members is compared in the methods that have both. The methods disagree on it if two put it in opposite orders, each by more than any stated margin, and it's otherwise too close to tell if one is within that margin. Signs are counted likewise. A percentage is null where the mean size is within the margin. Agreement between methods doesn't show that they're right.", "quantities": [{"quantity": "the vertical ionisation energy, in eV", "methods_and_checks": ["Single points in PySCF, in a triple-zeta basis with diffuse functions (quadruple zeta for CCSD(T)), on ωB97X-D3(BJ) structures, with a shared spin–orbit shift and, unless the value is vertical, zero-point energy. A member may never have been made. The check that follows covers only the members that are marked as within it. On 24 measured vertical ionisation energies of transition metals' compounds (d⁰ and d¹⁰ halides and oxides, metallocenes and two carbonyls), ωB97M-V is off by a mean of 0.22 eV (2.3%), which passes the limit of 5% that was set beforehand, as do its trends."], "members": [{"member": "IrCl2", "ωB97M-V": 10.1, "PBE0-D3(BJ)": 9.8, "r²SCAN-D4": 9.73, "B2GP-PLYP-D3(BJ)": 9.91, "CCSD(T)": 10.0}, {"member": "IrCl(NH2)", "note": "In the reference determinant of CCSD(T), IrCl(NH2)⁺ at the neutral's structure is a mixture of spins (⟨S²⟩ is 2.21, against 2.00 for a pure triplet), which makes CCSD(T) and B2GP-PLYP-D3(BJ) less sure. The quartet of IrCl(NH2) lies too close to its doublet to be sure of its spin. Its own record has more doubts.", "ωB97M-V": 8.91, "PBE0-D3(BJ)": 8.8, "r²SCAN-D4": 8.81, "B2GP-PLYP-D3(BJ)": 9.15, "CCSD(T)": 8.95}, {"member": "Ir(NH2)2", "ωB97M-V": 8.19, "PBE0-D3(BJ)": 8.01, "r²SCAN-D4": 7.96, "B2GP-PLYP-D3(BJ)": 8.1, "CCSD(T)": 8.07}], "agreement": {"margin": 0.05, "all methods": {"on_each_member's_sign": {"agree": 3, "disagree": 0}, "on_each_pair's_order": {"agree": 3, "disagree": 0}}, "PBE0-D3(BJ) against ωB97M-V": {"on_each_member's_sign": {"agree": 3, "disagree": 0}, "on_each_pair's_order": {"agree": 3, "disagree": 0}, "mean_difference": -0.197, "mean_absolute_difference_as_percent_of_the_mean_size": 2.2, "mean_absolute_difference_in_changes_between_members_as_percent_of_their_mean_size": 9.9}, "r²SCAN-D4 against ωB97M-V": {"on_each_member's_sign": {"agree": 3, "disagree": 0}, "on_each_pair's_order": {"agree": 3, "disagree": 0}, "mean_difference": -0.233, "mean_absolute_difference_as_percent_of_the_mean_size": 2.6, "mean_absolute_difference_in_changes_between_members_as_percent_of_their_mean_size": 14.1}, "B2GP-PLYP-D3(BJ) against ωB97M-V": {"on_each_member's_sign": {"agree": 3, "disagree": 0}, "on_each_pair's_order": {"agree": 3, "disagree": 0}, "mean_difference": -0.0133, "mean_absolute_difference_as_percent_of_the_mean_size": 1.9, "mean_absolute_difference_in_changes_between_members_as_percent_of_their_mean_size": 22.5}, "CCSD(T) against ωB97M-V": {"on_each_member's_sign": {"agree": 3, "disagree": 0}, "on_each_pair's_order": {"agree": 3, "disagree": 0}, "mean_difference": -0.06, "mean_absolute_difference_as_percent_of_the_mean_size": 1.0, "mean_absolute_difference_in_changes_between_members_as_percent_of_their_mean_size": 8.4}}}, {"quantity": "the adiabatic ionisation energy, in eV", "methods_and_checks": ["Single points in PySCF, in a triple-zeta basis with diffuse functions (quadruple zeta for CCSD(T)), on ωB97X-D3(BJ) structures, with a shared spin–orbit shift and, unless the value is vertical, zero-point energy. A member may never have been made. Each ion has the lowest form that any start reached. Other isomers weren't searched for, and may lie lower. The check that follows covers only the members that are marked as within it. On 23 measured adiabatic ionisation energies of transition metals' compounds (small oxides, carbonyls, Cp compounds and three monofluorides), ωB97M-V is off by a mean of 0.22 eV (2.9%), which passes the limit of 5% that was set beforehand, as do its trends."], "members": [{"member": "IrCl2", "ωB97M-V": 10.08, "PBE0-D3(BJ)": 9.77, "r²SCAN-D4": 9.72, "B2GP-PLYP-D3(BJ)": 9.89, "CCSD(T)": 9.98}, {"member": "IrCl(NH2)", "note": "The quartet of IrCl(NH2) lies too close to its doublet to be sure of its spin. In the reference determinant of CCSD(T), IrCl(NH2) is a mixture of spins (⟨S²⟩ is 0.91, against 0.75 for a pure doublet), which makes CCSD(T) and B2GP-PLYP-D3(BJ) less sure.", "ωB97M-V": 8.81, "PBE0-D3(BJ)": 8.65, "r²SCAN-D4": 8.62, "B2GP-PLYP-D3(BJ)": 8.68, "CCSD(T)": 8.81}, {"member": "Ir(NH2)2", "note": "The singlet of Ir(NH2)2⁺ lies too close to its triplet to be sure of its spin.", "ωB97M-V": 8.03, "PBE0-D3(BJ)": 7.9, "r²SCAN-D4": 7.87, "B2GP-PLYP-D3(BJ)": 7.98, "CCSD(T)": 8.09}], "agreement": {"margin": 0.05, "all methods": {"on_each_member's_sign": {"agree": 3, "disagree": 0}, "on_each_pair's_order": {"agree": 3, "disagree": 0}}, "PBE0-D3(BJ) against ωB97M-V": {"on_each_member's_sign": {"agree": 3, "disagree": 0}, "on_each_pair's_order": {"agree": 3, "disagree": 0}, "mean_difference": -0.2, "mean_absolute_difference_as_percent_of_the_mean_size": 2.2, "mean_absolute_difference_in_changes_between_members_as_percent_of_their_mean_size": 8.8}, "r²SCAN-D4 against ωB97M-V": {"on_each_member's_sign": {"agree": 3, "disagree": 0}, "on_each_pair's_order": {"agree": 3, "disagree": 0}, "mean_difference": -0.237, "mean_absolute_difference_as_percent_of_the_mean_size": 2.6, "mean_absolute_difference_in_changes_between_members_as_percent_of_their_mean_size": 9.8}, "B2GP-PLYP-D3(BJ) against ωB97M-V": {"on_each_member's_sign": {"agree": 3, "disagree": 0}, "on_each_pair's_order": {"agree": 3, "disagree": 0}, "mean_difference": -0.123, "mean_absolute_difference_as_percent_of_the_mean_size": 1.4, "mean_absolute_difference_in_changes_between_members_as_percent_of_their_mean_size": 6.8}, "CCSD(T) against ωB97M-V": {"on_each_member's_sign": {"agree": 3, "disagree": 0}, "on_each_pair's_order": {"agree": 3, "disagree": 0}, "mean_difference": -0.0133, "mean_absolute_difference_as_percent_of_the_mean_size": 0.6, "mean_absolute_difference_in_changes_between_members_as_percent_of_their_mean_size": 7.8}}}, {"quantity": "the adiabatic electron affinity, in eV", "methods_and_checks": ["Single points in PySCF, in a triple-zeta basis with diffuse functions (quadruple zeta for CCSD(T)), on ωB97X-D3(BJ) structures, with a shared spin–orbit shift and, unless the value is vertical, zero-point energy. A member may never have been made. Each ion has the lowest form that any start reached. Other isomers weren't searched for, and may lie lower. The check that follows covers only the members that are marked as within it. On 36 measured adiabatic electron affinities of transition metals' compounds (mostly oxides and carbonyls, with only two halides), ωB97M-V is off by a mean of 0.20 eV (9.8%), which passes the limit of 12% that was set beforehand, as do its trends."], "members": [{"member": "IrCl2", "ωB97M-V": 3.04, "PBE0-D3(BJ)": 2.94, "r²SCAN-D4": 2.88, "B2GP-PLYP-D3(BJ)": 3.06, "CCSD(T)": 3.06}, {"member": "IrCl(NH2)", "note": "The quartet of IrCl(NH2) lies too close to its doublet to be sure of its spin. In the reference determinant of CCSD(T), IrCl(NH2) is a mixture of spins (⟨S²⟩ is 0.91, against 0.75 for a pure doublet), which makes CCSD(T) and B2GP-PLYP-D3(BJ) less sure.", "ωB97M-V": 2.27, "PBE0-D3(BJ)": 2.14, "r²SCAN-D4": 2.03, "B2GP-PLYP-D3(BJ)": 2.29, "CCSD(T)": 2.21}, {"member": "Ir(NH2)2", "note": "In B2GP-PLYP-D3(BJ) the vertical affinity is above the adiabatic one, by up to 0.14 eV in electronic energy, which a method's own lowest structures and states couldn't give. These are single points on ωB97X-D3(BJ)'s, so at least one of the two values is poor there. In the reference determinant of CCSD(T), Ir(NH2)2⁻ is a mixture of spins (⟨S²⟩ is 0.29, against 0.00 for a pure singlet), which makes CCSD(T) and B2GP-PLYP-D3(BJ) less sure.", "ωB97M-V": 1.08, "PBE0-D3(BJ)": 1.07, "r²SCAN-D4": 1.04, "B2GP-PLYP-D3(BJ)": 1.13, "CCSD(T)": 1.28}], "agreement": {"margin": 0.05, "all methods": {"on_each_member's_sign": {"agree": 3, "disagree": 0}, "on_each_pair's_order": {"agree": 3, "disagree": 0}}, "PBE0-D3(BJ) against ωB97M-V": {"on_each_member's_sign": {"agree": 3, "disagree": 0}, "on_each_pair's_order": {"agree": 3, "disagree": 0}, "mean_difference": -0.08, "mean_absolute_difference_as_percent_of_the_mean_size": 3.8, "mean_absolute_difference_in_changes_between_members_as_percent_of_their_mean_size": 6.1}, "r²SCAN-D4 against ωB97M-V": {"on_each_member's_sign": {"agree": 3, "disagree": 0}, "on_each_pair's_order": {"agree": 3, "disagree": 0}, "mean_difference": -0.147, "mean_absolute_difference_as_percent_of_the_mean_size": 6.9, "mean_absolute_difference_in_changes_between_members_as_percent_of_their_mean_size": 10.2}, "B2GP-PLYP-D3(BJ) against ωB97M-V": {"on_each_member's_sign": {"agree": 3, "disagree": 0}, "on_each_pair's_order": {"agree": 3, "disagree": 0}, "mean_difference": 0.03, "mean_absolute_difference_as_percent_of_the_mean_size": 1.4, "mean_absolute_difference_in_changes_between_members_as_percent_of_their_mean_size": 1.5}, "CCSD(T) against ωB97M-V": {"on_each_member's_sign": {"agree": 3, "disagree": 0}, "on_each_pair's_order": {"agree": 3, "disagree": 0}, "mean_difference": 0.0533, "mean_absolute_difference_as_percent_of_the_mean_size": 4.4, "mean_absolute_difference_in_changes_between_members_as_percent_of_their_mean_size": 13.3}}}, {"quantity": "the peak of the total cross section for ionisation by electrons, in Å²", "methods_and_checks": ["The binary-encounter-Bethe (BEB) model, on PySCF's Hartree–Fock orbitals with its threshold moved to DFT's ionisation energy, or on G₀W₀'s levels from ωB97X-D3(BJ). Both have core potentials beyond Ne. On 1 measured peak cross section of a transition metal's compound, BEB on Hartree–Fock's levels is off by 0.30 Å² (2.0%), but that is too few to judge."], "members": [{"member": "IrCl2", "BEB on Hartree–Fock's levels": 10.7, "BEB on G₀W₀'s levels": 12.7}, {"member": "IrCl(NH2)", "note": "The quartet of IrCl(NH2) lies too close to its doublet to be sure of its spin. In the reference determinant of CCSD(T), IrCl(NH2) is a mixture of spins (⟨S²⟩ is 0.91, against 0.75 for a pure doublet), which makes CCSD(T) and B2GP-PLYP-D3(BJ) less sure.", "BEB on Hartree–Fock's levels": 11.5, "BEB on G₀W₀'s levels": 13.4}, {"member": "Ir(NH2)2", "BEB on Hartree–Fock's levels": 11.3, "BEB on G₀W₀'s levels": 13.6}], "agreement": {"BEB on G₀W₀'s levels against BEB on Hartree–Fock's levels": {"on_each_member's_sign": {"agree": 3, "disagree": 0}, "on_each_pair's_order": {"agree": 2, "disagree": 1}, "mean_difference": 2.07, "mean_absolute_difference_as_percent_of_the_mean_size": 18.5, "mean_absolute_difference_in_changes_between_members_as_percent_of_their_mean_size": 50.0}}}, {"quantity": "the mean static electronic polarisability, in Å³", "methods_and_checks": ["ωB97M-V without its VV10 term, in PySCF, with all electrons in x2c-TZVPPall and diffuse functions. The polarisability is the electronic part alone, from the dipole in small static fields. The check that follows covers only the members that are marked as within it. On 16 measured polarisabilities (of hydrides, halides, three metallocenes and OsO4), ωB97M-V is off by a mean of 0.31 Å³ (3.6%), which passes the limit of 6% that was set beforehand, as do its trends."], "members": [{"member": "IrCl2", "ωB97M-V": 10.2}, {"member": "IrCl(NH2)", "note": "The quartet of IrCl(NH2) lies too close to its doublet to be sure of its spin. In the reference determinant of CCSD(T), IrCl(NH2) is a mixture of spins (⟨S²⟩ is 0.91, against 0.75 for a pure doublet), which makes CCSD(T) and B2GP-PLYP-D3(BJ) less sure.", "ωB97M-V": 9.97}, {"member": "Ir(NH2)2", "ωB97M-V": 9.59}]}]}